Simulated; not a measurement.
{"series": "Scattering at the faces of TiSi (FeB type), flat and bare", "what_changes": "the face", "about": "These values are gathered from the members' own records, and the series may have further members that aren't given here. A pair of members is compared in the methods that have both. The methods disagree on it if two put it in opposite orders, each by more than any stated margin, and it's otherwise too close to tell if one is within that margin. Signs are counted likewise. A percentage is null where the mean size is within the margin. Agreement between methods doesn't show that they're right.", "quantities": [{"quantity": "drift_lost", "methods_and_checks": ["Plane-wave PAW DFT in the DFT code gave the probabilities with which the face reflects each Bloch state at the Fermi level of a half-infinite crystal into each other one. Boltzmann's equation then gave what that costs a current along the face, with the crystal's own band velocities and one mean free path for all states. Nothing is fitted. Each face is flat, and was relaxed in r²SCAN in its smallest repeat. All methods share those structures. Faces and their endings were chosen by their geometry, and not by their energies. drift_lost is 0 for a face that keeps every electron's velocity along it, and 1 for a diffuse one, and it passes 1 where electrons are turned back. One minus it is the specularity that gives a thick film the same resistivity under Fuchs' boundary condition on this crystal's own Fermi surface. That isn't the one that the free-electron formula would fit, nor the share that keeps its wavevector. The added resistivity times the thickness is for one such face on a film that is much thicker than the mean free path, and doesn't depend on that path. Both are means over the current's directions in the face, unless one is named. A point defect's cross-section is the rise in drift_lost over the flat bare face's, times the area for each defect. The atoms are frozen. Left out are roughness on scales beyond the cell, any conduction by surface states or by a covering layer itself, collisions while an electron lingers at the face, and a thin film's own quantised bands. This method missed its lab check. The main method differed from 14 measured rises in resistivity of thin single-crystal films, of 6 elemental metals, by a factor of 1.8 on average (all too low), with a guessed roughness or cover and the other face diffuse. In the one magnet it was over fourfold too low. It differed from 12 measured effects of covering or roughening a face by a factor of 2.0 on average, and on differences between one metal's covers did hardly better than predicting none. Nearly all of those measurements are from one laboratory. No compound has a firm check. Earlier calculations of scattering at faces missed too. For adsorbates in eight small cells, a cutoff of 570 eV, a thicker slab and a denser self-consistent mesh each moved drift_lost by at most 1.5%, four times the summed k-points by at most 3% (but one bare face's by 7%), and a deeper and finer relaxation by at most 6%. Cells 1.5 times as wide moved it by at most 3% for four rough faces and by +13% for an oxidised one, and raised four lone adsorbates' cross-sections by 0 to 23%. A smearing of 0.2 eV can itself change a face's reflections. Quantum wave packets, in tight-binding models fitted to DFT, were run on wide unrelaxed films 4 to 10 nm thick, with a lifetime of 15 fs. Their rise over the bulk's resistivity was the following multiple of this model's for the same finite film: 1.07 to 1.4 for rough Cu(111) and Cu(100), 1.4 to 1.6 for rough Rh(111), 1.6 to 2.4 for rough Mo(100), 0.8 to 0.9 for flat Cu(111), 1.2 to 1.3 for flat Rh(111), and 1.6 to 1.9 for flat Mo(100). On flat Cu(100) they gave a rise of 2 to 4%, where this model gives under 0.5%."], "members": [{"member": "TiSi(100), ending in Si that lies 0.57 Å above the next layer, of Si", "r²SCAN": 0.314, "PBEsol": 0.31, "LAK": 0.32}, {"member": "TiSi(100), ending in Ti that lies 0.86 Å above the next layer, of Si", "r²SCAN": 0.264, "PBEsol": 0.258, "LAK": 0.263}, {"member": "TiSi(001), ending in Si and Ti that lies 1.13 Å above the next layer, of Si and Ti", "r²SCAN": 0.235, "PBEsol": 0.246, "LAK": 0.212}, {"member": "TiSi(001), ending in Si and Ti that lies 1.36 Å above the next layer, of Si and Ti"}, {"member": "TiSi(010)", "r²SCAN": 0.346, "PBEsol": 0.373, "LAK": 0.341}]}, {"quantity": "one face's added resistivity times the film's thickness, in µΩ cm nm", "methods_and_checks": ["Plane-wave PAW DFT in the DFT code gave the probabilities with which the face reflects each Bloch state at the Fermi level of a half-infinite crystal into each other one. Boltzmann's equation then gave what that costs a current along the face, with the crystal's own band velocities and one mean free path for all states. Nothing is fitted. Each face is flat, and was relaxed in r²SCAN in its smallest repeat. All methods share those structures. Faces and their endings were chosen by their geometry, and not by their energies. drift_lost is 0 for a face that keeps every electron's velocity along it, and 1 for a diffuse one, and it passes 1 where electrons are turned back. One minus it is the specularity that gives a thick film the same resistivity under Fuchs' boundary condition on this crystal's own Fermi surface. That isn't the one that the free-electron formula would fit, nor the share that keeps its wavevector. The added resistivity times the thickness is for one such face on a film that is much thicker than the mean free path, and doesn't depend on that path. Both are means over the current's directions in the face, unless one is named. A point defect's cross-section is the rise in drift_lost over the flat bare face's, times the area for each defect. The atoms are frozen. Left out are roughness on scales beyond the cell, any conduction by surface states or by a covering layer itself, collisions while an electron lingers at the face, and a thin film's own quantised bands. This method missed its lab check. The main method differed from 14 measured rises in resistivity of thin single-crystal films, of 6 elemental metals, by a factor of 1.8 on average (all too low), with a guessed roughness or cover and the other face diffuse. In the one magnet it was over fourfold too low. It differed from 12 measured effects of covering or roughening a face by a factor of 2.0 on average, and on differences between one metal's covers did hardly better than predicting none. Nearly all of those measurements are from one laboratory. No compound has a firm check. Earlier calculations of scattering at faces missed too. For adsorbates in eight small cells, a cutoff of 570 eV, a thicker slab and a denser self-consistent mesh each moved drift_lost by at most 1.5%, four times the summed k-points by at most 3% (but one bare face's by 7%), and a deeper and finer relaxation by at most 6%. Cells 1.5 times as wide moved it by at most 3% for four rough faces and by +13% for an oxidised one, and raised four lone adsorbates' cross-sections by 0 to 23%. A smearing of 0.2 eV can itself change a face's reflections. Quantum wave packets, in tight-binding models fitted to DFT, were run on wide unrelaxed films 4 to 10 nm thick, with a lifetime of 15 fs. Their rise over the bulk's resistivity was the following multiple of this model's for the same finite film: 1.07 to 1.4 for rough Cu(111) and Cu(100), 1.4 to 1.6 for rough Rh(111), 1.6 to 2.4 for rough Mo(100), 0.8 to 0.9 for flat Cu(111), 1.2 to 1.3 for flat Rh(111), and 1.6 to 1.9 for flat Mo(100). On flat Cu(100) they gave a rise of 2 to 4%, where this model gives under 0.5%."], "members": [{"member": "TiSi(100), ending in Si that lies 0.57 Å above the next layer, of Si", "r²SCAN": 17.77, "PBEsol": 16.89, "LAK": 18.43}, {"member": "TiSi(100), ending in Ti that lies 0.86 Å above the next layer, of Si", "r²SCAN": 14.94, "PBEsol": 14.08, "LAK": 15.14}, {"member": "TiSi(001), ending in Si and Ti that lies 1.13 Å above the next layer, of Si and Ti", "r²SCAN": 12.38, "PBEsol": 12.62, "LAK": 11.27}, {"member": "TiSi(001), ending in Si and Ti that lies 1.36 Å above the next layer, of Si and Ti"}, {"member": "TiSi(010)", "r²SCAN": 21.57, "PBEsol": 22.14, "LAK": 21.92}]}]}